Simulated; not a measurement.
{"formula": "SrCuScS3", "space_group": "Cmcm", "property": "refractive index and optical absorption", "method": {"name": "r²SCAN by independent particles, moved to HSE06's gap, without excitons, local fields, phonons or spin–orbit coupling", "program": "dft", "known_error": "In our tests on 54 crystals with direct gaps over 1.2 eV, it missed the refractive index measured below the gap by 3% on average, while Abbe numbers were about a quarter too high, and absorption near the edge was often only half the measured."}, "notes": ["The onsets share the error of HSE06's gap. In our tests on 80 compounds of Cu or Ag, HSE06 missed the measured gap by 0.35 eV on average, and was usually too narrow.", "Coordinates of k are in the reciprocal axes of the conventional cell.", "The remaining notes are on the crystal's structure and ground state.", "r²SCAN puts Cu's and Ag's filled d levels too high, so such a compound's gap is typically 0.6 to 1.1 eV too narrow, and can close."], "values": {"refractive_index_at_long_wavelengths": 2.54, "electronic_permittivity": 6.44, "refractive_index_at_589_nm": 2.76, "refractive_index_at_589_nm_by_polarisation": {"along a": 2.82, "along b": 2.63, "along c": 2.82}, "birefringence_at_long_wavelengths": 0.139, "birefringence_at_589_nm": 0.192, "abbe_number": null, "onset_of_direct_absorption_at_1_per_μm_eV": 2.54, "onset_above_band_gap_eV": 0.66, "onset_of_direct_absorption_at_10_per_μm_eV": 3.26, "direct_absorption_at_589_nm_per_μm": 0, "efficiency_of_an_ideal_solar_cell_0.5_μm_thick_by_direct_absorption_percent": 11.3}, "structure": {"cell": {"a": 3.827, "b": 12.907, "c": 9.745}, "sites": [["Sr", "4c", 0, 0.2522, 0.25], ["Cu", "4c", 0, 0.5292, 0.25], ["Sc", "4a", 0, 0, 0], ["S", "4c", 0, 0.9276, 0.25], ["S", "8f", 0, 0.3679, 0.5587]], "relaxed_in": "r²SCAN", "starting_structure": "a calculated one from the Open Quantum Materials Database"}, "ground_state": {"method": "r²SCAN", "program": "dft", "energy_above_hull_meV_per_atom": 0, "magnetic_order": "none"}, "notes_on_the_results": {"notes": ["Every transition is moved up by 0.79 eV, which makes the least direct gap 2.12 eV, as in HSE06. The band gap in HSE06 is 1.89 eV, and without phonons nothing is absorbed between the two.", "The transition across r²SCAN's least direct gap, at the zone-boundary point k = (0, 1, 0), is weak: its Kane energy 2|p|²/m is 0.01 eV, as a mean over polarisations (0.03 along a, 0.00 along b and 0.00 along c). The first transition at that point whose mean Kane energy is 1 eV or more lies 1.49 eV higher.", "Direct absorption that is under 1 per μm, but can still matter in a thick piece, begins at the least direct gap of 2.12 eV.", "Some polarisation reaches 1 per μm at 2.24 eV, and at 2.92 eV all of them do, a spread of 0.68 eV. By axis, it is first reached at 2.24 eV along a, 2.55 eV along b and 2.92 eV along c.", "Up to 9 eV, the mean ε₂, smoothed by 0.1 eV, has peaks of 10 at 3.8 eV, 7.7 at 5.9 eV, 7.3 at 6.8 eV and 6.7 at 8.6 eV.", "The mean index rises by 0.2155 from 656 to 486 nm, for an Abbe number of 8.2, which doesn't count, since the crystal absorbs at or near those wavelengths.", "Sunlight (AM1.5G) offers 17.3 mA/cm² above the band gap of 1.89 eV, of which a film 500 nm thick on a mirror, with no reflection at its front, absorbs 7.8 by direct transitions. With only the radiative loss of a perfect absorber with that gap, a film's efficiency would be 11.3%.", "The remaining notes are on the crystal's structure and ground state.", "The crystal's relaxation began in space group Pnma with 24 atoms in the primitive cell, and ended within 0.03 Å of the higher symmetry of space group Cmcm."]}, "run_times": {"this_property": ["HSE06 single point with band energies (12 atoms, 96 k-points, bands at 1 k-point): 26 s on 16 vCPUs (AMD EPYC).", "r²SCAN single point with independent-particle optics (12 atoms, 80 k-points, 40-point k-mesh for the optics, 125 bands, k·p interpolation between the k-points): 82 s on 4 vCPUs (Intel Xeon).", "r²SCAN single point with independent-particle optics (12 atoms, 80 k-points, 1 k-point for the optics, 38 empty bands): 12 s on 4 vCPUs (AMD EPYC).", "Together these used 13 vCPU-minutes."]}}